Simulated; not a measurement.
{"formula": "Sc2FeAl8", "space_group": "P4/mmm", "property": "altermagnetism and spin splitting", "method": {"name": "r²SCAN", "program": "dft", "known_error": "Its classing of a given order agreed with a second analysis for all 137 antiferromagnets in our tests, so it is as sure as the calculated order and structure."}, "notes": ["In the calculated order, spins are opposed in all of the Fe–Fe pairs at 4.11 Å and in none at 5.81 Å. The real crystal's pattern can be another.", "The remaining notes are on the crystal's structure and ground state.", "r²SCAN puts the magnetic metals Cr, Fe and Co too low in energy beside many of their compounds, so one that has been made can seem unstable, most of all where that element is among its competing phases.", "r²SCAN can give a metal moments that are too large, or that the real one lacks, and can choose the wrong order."], "values": {"is_altermagnet": false, "largest_spin_moment_within_a_sphere_μB": 1.52}, "structure": {"cell": {"a": 4.109, "c": 10.79}, "sites": [["Sc", "2g", 0, 0, 0.3099], ["Fe", "1a", 0, 0, 0], ["Al", "2e", 0, 0.5, 0.5], ["Al", "2h", 0.5, 0.5, 0.3105], ["Al", "4i", 0, 0.5, 0.1216]], "relaxed_in": "r²SCAN", "starting_structure": "a calculated one, made by putting other elements into a structure from the Materials Project or the Crystallography Open Database and relaxing it with the learned potential PET-OMat"}, "ground_state": {"method": "r²SCAN", "program": "dft", "energy_above_hull_meV_per_atom": 13, "magnetic_order": "antiferromagnetic"}, "notes_on_the_results": {"notes": ["It isn't an altermagnet, since a translation takes one spin's atoms to the other's, which makes the two spins' bands the same at every k-point. None of the orders that were searched is one."]}}